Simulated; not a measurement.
{"formula": "Pd5Ag", "space_group": "Pmmn", "property": "electric field gradients and quadrupole couplings", "method": {"name": "r²SCAN", "program": "our DFT code", "known_error": "In our tests on 74 crystals, none a known magnet or with a U, 83 quadrupole couplings lay typically 10% from the measured ones, but small ones can be far off, and in four salts with nearly degenerate d orbitals Fe's Mössbauer splittings were mostly 1.6 to 3 times too large."}, "notes": ["The gradients are for atoms at rest. Vzz is the tensor's principal value of largest size. A coupling is the size of eQVzz/h, for the isotope's tabulated quadrupole moment Q (Stone, IAEA, INDC(NDS)-0833, 2021). A site's number counts its element's sites in the structure's order.", "The gradients are those of the magnetic state, whose order, uneven filling of the orbitals or slight distortion can give a site a gradient or an asymmetry that the structure's symmetry forbids. Where it makes a site's atoms differ, the largest is given. An NQR line leaves out the hyperfine field of that order, which would split it."], "caution": "Some of these results are doubtful; see the notes after them.", "structure": {"origin_choice": 2, "cell": {"a": 3.932, "b": 8.383, "c": 5.572}, "sites": [["Pd", "2a", 0.25, 0.25, 0.1224], ["Pd", "4e", 0.25, 0.5824, 0.6288], ["Pd", "4e", 0.25, 0.5832, 0.1238], ["Ag", "2a", 0.25, 0.25, 0.6223]], "relaxed_in": "r²SCAN", "starting_structure": "a calculated one from the Alexandria database"}, "values": {"sites": {"Pd1": {"Vzz_1e21_V_per_m2": -2.6, "asymmetry": 0.53, "Vzz_axis": "along c (towards a neighbouring Ag)", "isotope": "105Pd", "quadrupole_coupling_size_MHz": 41.5, "highest_NQR_line_MHz": 11.9}, "Pd2": {"Vzz_1e21_V_per_m2": -2.09, "asymmetry": 0.72, "Vzz_axis": "at 70° to its shortest bond (to Pd)", "isotope": "105Pd", "quadrupole_coupling_size_MHz": 33.4, "highest_NQR_line_MHz": 9.26}, "Pd3": {"Vzz_1e21_V_per_m2": 2.18, "asymmetry": 0.42, "Vzz_axis": "at 37° to its shortest bond (to Pd)", "isotope": "105Pd", "quadrupole_coupling_size_MHz": 34.8, "highest_NQR_line_MHz": 10.1}, "Ag": {"Vzz_1e21_V_per_m2": -0.23, "asymmetry": 0.39}}}, "ground_state": {"method": "r²SCAN", "program": "our DFT code", "energy_above_hull_meV_per_atom": 17, "magnetic_order": "ferromagnetic"}, "repeats": [{"of": "a calculation of field gradients", "report": ["Electric field gradients at Pd, by VASP in r²SCAN, for the crystal at rest. Vzz is the tensor's principal value of largest size, in 10²¹ V/m², and η its asymmetry. C_Q is the size of eQVzz/h, for ¹⁰⁵Pd, which has spin 5/2 and Q = +660 mb. Every atom is held where it was in our DFT code's calculation of the field gradients.", "Pd1: Vzz = −2.14 along c (towards a neighbouring Ag) and η = 0.54, so ¹⁰⁵Pd has C_Q = 34.1 MHz and its highest NQR line at 9.73 MHz.", "Pd2: Vzz = −1.73 at 70° to its shortest bond (to Pd) and η = 0.70, so ¹⁰⁵Pd has C_Q = 27.6 MHz and its highest NQR line at 7.68 MHz.", "Pd3: Vzz = +1.82 at 37° to its shortest bond (to Pd) and η = 0.41, so ¹⁰⁵Pd has C_Q = 29.1 MHz and its highest NQR line at 8.46 MHz.", "Of these sites Pd1 counts, since its gradient is the largest.", "Vzz at other sites: Ag −0.22.", "In our tests in r²SCAN, gradients of over 10²¹ V/m² differed between the two codes by 2.5% in the median, and by 14% or more at one site in ten.", "The number of sites follows from the structure, which the repeat holds, so it isn't checked."]}], "notes_on_the_results": {"notes": ["By Löwdin's projections, Pd1's d orbitals hold 9.31 electrons, and dxy + dx²−y² − (dxz + dyz)/2 − dz² is −0.08, with z along the axis of Vzz; Pd2's d orbitals hold 9.34 electrons, and dxy + dx²−y² − (dxz + dyz)/2 − dz² is −0.06, with z along the axis of Vzz; Pd3's d orbitals hold 9.33 electrons, and dxy + dx²−y² − (dxz + dyz)/2 − dz² is +0.06, with z along the axis of Vzz. These counts move charge from anions to cations, so they compare only between sites with like neighbours, and to about 0.03 electron. A positive imbalance makes Vzz more positive, but uneven p orbitals, which aren't counted, often outweigh it.", "The gradient at Pd1, Pd2 and Pd3 is what is left of large parts that cancel. In our repeats of gradients over 0.3 × 10²¹ V/m² that passed our other checks, our DFT code's and VASP's sizes differed by over a quarter at 3 of 36 sites of Pd and 12 of 55 of Pt.", "At Ag, a coarser mesh of k-points may change the gradient by up to a quarter, or by 0.04 × 10²¹ V/m² where it is small.", "The remaining notes are on the crystal's structure and ground state.", "Another structure of this formula, one from Alexandria in space group P4/mmm, lies 8 meV per atom below the crystal.", "DFT often gives a metal weak moments that the real one lacks, so this one's may not be real."]}, "run_times": {"this_property": ["Our DFT code, r²SCAN single point with electric field gradients, 2 runs (12 atoms, spin-polarised): 58 s (500 k-points) and 2.0 min (960 k-points) on 16 vCPUs (Intel Xeon).", "Our DFT code, r²SCAN single point (12 atoms, 500 k-points, spin-polarised): 61 s on 16 vCPUs (Intel Xeon).", "Together these used 64 vCPU-minutes."]}}